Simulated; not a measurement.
{"formula": "LaBi3O4Br4", "space_group": "Amm2", "property": "spin–orbit splittings at the band edges", "method": {"name": "r²SCAN with spin–orbit coupling", "program": "dft", "known_error": "In our tests on 11 semiconductors with no atom heavier than tellurium, r²SCAN's split-off energies were typically 5% under the measured ones (in Carrier and Wei, arXiv:cond-mat/0403409), while its gaps are usually too narrow, and its spin splittings have had only one test against measurement (Sakano et al., arXiv:1205.3005)."}, "notes": ["The bands, and so the gap, were made self-consistent with spin–orbit coupling, with no atom moved.", "Coordinates of k are in the reciprocal axes of the conventional cell.", "The remaining notes are on the crystal's structure and ground state.", "Without spin–orbit coupling, a wide gap in r²SCAN+rVV10 of an oxide of Bi is typically within about 10% of the measured edge of absorption.", "With spin–orbit coupling a gap in r²SCAN+rVV10 is usually too narrow, so it needn't be nearer the real one than the gap without."], "caution": "The crystal's structure or ground state is in some doubt; see the notes after the results.", "values": {"r²SCAN_gap_without_the_coupling_eV": 2.66, "r²SCAN_gap_with_the_coupling_eV": 2.22, "valence_top_at": "near k = (0.5, 0.08, 1)", "conduction_bottom_at": "near k = (0.02, 0.01, 1)", "valence_spin_splitting_meV": 37, "valence_spin_splitting_coefficient_α_eV_Å": 0.29, "conduction_spin_splitting_meV": 34, "conduction_spin_splitting_coefficient_α_eV_Å": 0.66}, "structure": {"cell": {"a": 3.976, "b": 7.924, "c": 16.033}, "sites": [["La", "2a", 0, 0, 0], ["Bi", "2a", 0, 0, 0.4872], ["Bi", "4e", 0.5, 0.2468, 0.839], ["O", "2b", 0.5, 0, 0.4149], ["O", "2b", 0.5, 0, 0.9149], ["O", "4d", 0, 0.2422, 0.4141], ["Br", "2a", 0, 0, 0.2403], ["Br", "2a", 0, 0, 0.7426], ["Br", "4e", 0.5, 0.2469, 0.0888]], "relaxed_in": "r²SCAN+rVV10", "starting_structure": "a calculated one, made by putting other elements into a structure from the Materials Project or the Crystallography Open Database and relaxing it with the learned potential PET-OMat"}, "ground_state": {"method": "r²SCAN+rVV10", "program": "dft", "energy_above_hull_meV_per_atom": 4, "magnetic_order": "none"}, "notes_on_the_results": {"notes": ["Without the coupling, neither edge is a threefold level that lies clear of the other bands, so no split-off energy is given.", "Spins at the valence edge: the band's two branches lie 37 meV apart. The edge lies 0.066 Å⁻¹ from the zone-boundary point k = (0.5, 0, 1), where time reversal makes them meet, and 6.5 meV higher than the band there. Near that point they part by 2αk, with a linear coefficient α of 0.29 eV Å along [0 1 0] and next to nothing across it. The spins keep mostly to one axis, along [1 0 0]. Their component along it makes up 99% of their squared length, with each direction of k weighted by its splitting squared. Rashba's pattern makes up 57% of the spins' squared length, with the same weights.", "Spins at the conduction edge: the band's two branches lie 34 meV apart. The edge lies 0.026 Å⁻¹ from the zone-boundary point k = (0, 0, 1), where time reversal makes them meet, and 8.4 meV lower than the band there. Near that point they part by 2αk, with a linear coefficient α of 0.66 eV Å across [0 0 1] and next to nothing along it. The spins circle round the point at right angles to k, in Rashba's pattern. Their component along any one axis makes up at most 52% of their squared length, with each direction of k weighted by its splitting squared. Rashba's pattern makes up 100% of the spins' squared length, with the same weights.", "The remaining notes are on the crystal's structure and ground state.", "The crystal's relaxation moved far from the starting structure."]}, "run_times": {"this_property": ["r²SCAN single point, 2 runs (12 atoms): 11 s (32 k-points) and 24 s (168 k-points) on 4 vCPUs (Intel Xeon).", "r²SCAN single point with band energies, 2 runs (12 atoms, 32 k-points): 23 s (bands at 15 k-points) and 46 s (bands at 63 k-points) on 4 vCPUs (Intel Xeon).", "r²SCAN+SOC single point with band energies (12 atoms, 32 k-points, with a search for the band edges over many further k-points): 76 s on 16 vCPUs (Intel Xeon).", "Together these used 27 vCPU-minutes."]}}